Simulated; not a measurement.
{"formula": "CuMgO2", "space_group": "I4_1/amd", "property": "magnetic ordering temperature, exchange couplings and magnons", "method": {"name": "r²SCAN linear response, with a classical Monte Carlo", "program": "The DFT code and UppASD 6.0.2"}, "notes": ["The spins are turned slightly, with all the electrons free to relax, and the energy is mapped on E = −Σ J e·e over pairs of unit vectors, so a positive J favours parallel spins.", "The response leaves out the U with which the crystal was relaxed.", "The Curie–Weiss temperature is much rougher than an ordering temperature, and can have the wrong sign where couplings compete.", "A coupling's neighbours are the number of such pairs that an atom of its first site has, on average.", "With the same couplings, quantum spins S would have mean-field and Curie–Weiss temperatures (S + 1)/S times as large as these classical ones.", "The remaining notes are on the crystal's structure and ground state.", "In our tests on ten oxides and oxychlorides of divalent Cu, the gap in r²SCAN with a U missed measured ones by 0.4 eV on average, and was from 1.0 too narrow to 0.4 too wide.", "r²SCAN+U can choose the wrong magnetic order, or give one to a crystal that really has none."], "caution": "Some of these results are doubtful; see the notes after them.", "values": {"neel_temperature_K": 187, "mean_field_temperature_K": 361, "curie_weiss_temperature_K": -195, "model_keeps_the_order": true, "magnon_bandwidth_meV": 322, "fastest_magnon_speed_km_per_s": 130, "mean_spins_with_what_they_induce_μB": {"Cu": 0.72}, "chief_couplings": [{"pair": "Cu–Cu", "distance_Å": 3.09, "neighbours": 4, "spins": "half opposed", "J_meV": 0.03}, {"pair": "Cu–Cu", "distance_Å": 4.03, "neighbours": 4, "spins": "opposed", "J_meV": -17.1}, {"pair": "Cu–Cu", "distance_Å": 5.08, "neighbours": 8, "spins": "half opposed", "J_meV": 0.19}, {"pair": "Cu–Cu", "distance_Å": 5.7, "neighbours": 4, "spins": "parallel", "J_meV": 5.4}, {"pair": "Cu–Cu", "distance_Å": 9.01, "neighbours": 8, "spins": "opposed", "J_meV": -0.7}]}, "structure": {"origin_choice": 2, "cell": {"a": 4.028, "c": 9.375}, "sites": [["Cu", "4a", 0, 0.75, 0.125], ["Mg", "4b", 0, 0.25, 0.375], ["O", "8e", 0, 0.25, 0.1412]], "relaxed_in": "r²SCAN+U (U = 3 eV on Cu)", "starting_structure": "a calculated one from the Alexandria database"}, "ground_state": {"method": "r²SCAN+U", "program": "dft", "energy_above_hull_meV_per_atom": 49, "magnetic_order": "antiferromagnetic"}, "notes_on_the_results": {"notes": ["In this calculation it is an insulator.", "All of one atom's couplings add up to: Cu +93.3 meV. In such a sum each counts as positive where it favours this order. The model fades them out between 7 and 14 Å, and each sum is of the faded ones, though the chief couplings are given whole. In the model, parallel spins lie 72 meV per spin above this order, with the structure held.", "This order isn't quite stable in the model, but cooling it in UppASD finds nothing that is lower by a thousandth of its energy.", "In one direction its order has next to no stiffness, since its layers or chains are hardly coupled or since couplings cancel, and a lone layer or chain of such spins never quite orders. So the Monte Carlo's figure is only an estimate: the temperature at which the order spreads across the finite sample that was simulated, or across one of its layers. Whether and where the real crystal orders would depend on its anisotropy and on quantum fluctuations, which are left out.", "The magnons are from linear spin-wave theory without anisotropy. The lowest branch's long waves travel at up to 100 km/s. Another branch, with little or no gap, reaches 130 km/s, by the same theory in our own scripts. The second is taken as the magnons' speed.", "The response is on a k-mesh of 180 points, with a smearing of 0.05 eV.", "On Cu, r²SCAN's magnons are probably too high, as Sr₂CuO₂Cl₂'s are by nearly half.", "The remaining notes are on the crystal's structure and ground state.", "Another structure of this formula, one from the Materials Project in space group Cmme, lies 20 meV per atom below the crystal."]}, "run_times": {"this_property": ["r²SCAN single point (16 atoms, 90 k-points, spin-polarised, light settings): 25 s on 4 vCPUs (AMD EPYC).", "r²SCAN single point with exchange couplings (16 atoms, 180 k-points, spin-polarised): 2.6 min on 16 vCPUs (Intel Xeon).", "UppASD, classical Heisenberg Monte Carlo temperature scan with the model's ground state and spin waves (4 spins and 588 couplings per cell, supercells of some thousands of spins): 5.0 min on 2 vCPUs (AMD EPYC).", "Together these used 53 vCPU-minutes."]}}